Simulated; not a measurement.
{"formula": "AgIn2AsS2", "space_group": "I-4m2", "property": "second-order optical susceptibility", "method": {"name": "r²SCAN perturbation theory to third order, for the electrons at low frequency with the ions held, on the structure from r²SCAN+rVV10", "program": "The DFT code, with our own scripts for the figures over directions", "known_error": "The error of these figures isn't known, since our tests against measurement counted no such run."}, "notes": ["The response has local fields but no excitons, and keeps r²SCAN's own gap, which is about 0.3 eV on its k-mesh, though a mesh can miss the band edges.", "The remaining notes are on the crystal's structure and ground state.", "r²SCAN+rVV10 puts Cu's and Ag's filled d levels too high, so such a compound's gap is typically 0.6 to 1.1 eV too narrow, and can close."], "caution": "Some of these results are doubtful; see the notes after them.", "structure": {"cell": {"a": 4.153, "c": 17.762}, "sites": [["Ag", "2a", 0, 0, 0], ["In", "4e", 0, 0, 0.3378], ["As", "2c", 0, 0.5, 0.25], ["S", "4f", 0, 0.5, 0.5826]], "relaxed_in": "r²SCAN+rVV10", "starting_structure": "a calculated one, made by putting other elements into a structure from the Materials Project or the Crystallography Open Database and relaxing it with the learned potential PET-OMat"}, "values": {"powder_d_pm_per_V": null, "largest_d_with_pump_and_harmonic_polarised_alike_pm_per_V": null}, "ground_state": {"method": "r²SCAN+rVV10", "program": "dft", "energy_above_hull_meV_per_atom": 54, "magnetic_order": "none"}, "notes_on_the_results": {"notes": ["This run failed a check, so its figures are only in these notes, as calculated, and aren't given as values. In r²SCAN+rVV10 the gap is only 0.24 eV, under our limit of 0.3 eV, below which a response of third order may be far off. In r²SCAN+rVV10 the least direct gap is only 0.24 eV, under our limit of 0.7 eV, below which a response of third order depends strongly on the gap, and may not be converged.", "d = χ⁽²⁾/2 in pm/V, with x, y and z along a, b and c: d₃₁ = −18.5, and symmetry gives the rest.", "Kurtz and Perry's root mean square over orientations, as for a powder, is 15.7 pm/V. With the pump and its harmonic polarised alike, d reaches 21.4 pm/V, at θ = 55° from z and φ = 0° from x.", "The electrons' refractive index at low frequency is 3.091 for light polarised across c and 2.909 along it. Miller's ratio, the powder's d over the cube of the mean susceptibility of 8.19, is 0.029 pm/V. The run bounds its own numerical error at 0.01 pm/V in an entry of d."]}, "run_times": {"this_property": ["r²SCAN DFPT Raman tensors and χ⁽²⁾ with their ground state (6 atoms, 64 k-points, 512-point k-mesh for the density and further k-points of its own for the field's response): 9.7 min on 16 vCPUs (AMD EPYC)."]}}